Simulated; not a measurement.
{"formula": "Sc5RhGa4", "space_group": "P4/mmm", "property": "relaxed structure and formation energy", "method": {"name": "r²SCAN", "program": "dft", "known_error": "On alloys and other crystals with few anions or none in our tests, it missed measured formation enthalpies by 0.05 eV per atom and volumes by 1.5% on average. Its competing phases and elements may have used any of our builds. Put on one zero, their energies agreed within 0.13 meV per atom in nine of ten, but about one magnetic run in fifty ended in another state."}, "notes": ["A learned potential took the relaxation's first steps, and DFT finished it. No distortion of lower symmetry was looked for, except any that an order of spins or orbitals brings, so the crystal may be unstable against one.", "The hull is built from a list of measured and predicted phases of these elements, in the same method. Most of those were relaxed by a learned potential and then loosely by DFT, which in a few left the potential's cell as it was.", "In our tests the cohesive energies of 22 transition metals missed by 0.4 eV per atom on average, and a compound carries its elements' errors in proportion.", "The states at the Fermi level are averaged over about 0.1 eV.", "A label such as Sc1 counts that element's sites, in the structure's order.", "The formation energy is relative to hcp Sc (ferromagnetic in r²SCAN, unlike the real metal; the moments lower that metal by about 40 meV per Sc atom), fcc Rh and α-Ga.", "Our list of phases has no other structure of this formula, so none was compared."], "structure": {"cell": {"a": 3.314, "c": 16.615}, "sites": [["Sc", "1a", 0, 0, 0], ["Sc", "2g", 0, 0, 0.2047], ["Sc", "2g", 0, 0, 0.4075], ["Rh", "1d", 0.5, 0.5, 0.5], ["Ga", "2h", 0.5, 0.5, 0.1026], ["Ga", "2h", 0.5, 0.5, 0.3071]], "relaxed_in": "r²SCAN", "before_relaxation": {"source": "a calculated one from the Alexandria database", "space_group": "P4/mmm", "cell": {"a": 3.339, "c": 16.614}, "sites": [["Sc", "1a", 0, 0, 0], ["Sc", "2g", 0, 0, 0.2045], ["Sc", "2g", 0, 0, 0.4079], ["Rh", "1d", 0.5, 0.5, 0.5], ["Ga", "2h", 0.5, 0.5, 0.1024], ["Ga", "2h", 0.5, 0.5, 0.3067]]}}, "values": {"formation_energy_eV_per_atom": -0.725, "energy_above_hull_meV_per_atom": 36, "cohesive_energy_eV_per_atom": 4.42, "band_gap_eV": 0.0, "states_at_fermi_level_per_eV_per_atom": 0.46, "unenhanced_sommerfeld_coefficient_mJ_per_K2_per_mol_of_atoms": 1.09, "density_g_per_cm3": 5.52, "volume_Å3_per_atom": 18.24, "magnetic_order": "none", "dimensions_of_bonding": 3, "is_polar": false, "nearest_neighbours_Å": {"Sc–Rh": 2.8, "Sc–Ga": 2.88}, "neighbours": {"Sc1": "8 Ga at 2.90 Å and 6 Sc (4 at 3.31 and 2 at 3.40 Å)", "Sc2": "8 Ga (4 at 2.89 and 4 at 2.90 Å) and 6 Sc (4 at 3.31, 1 at 3.37 and 1 at 3.40 Å)", "Sc3": "4 Rh at 2.80 Å, 4 Ga at 2.88 Å and 6 Sc (1 at 3.08, 4 at 3.31 and 1 at 3.37 Å)", "Rh": "8 Sc at 2.80 Å and 2 Ga at 3.21 Å", "Ga1": "8 Sc (4 at 2.89 and 4 at 2.90 Å) and 6 Ga (4 at 3.31, 1 at 3.40 and 1 at 3.41 Å)", "Ga2": "8 Sc (4 at 2.88 and 4 at 2.90 Å), 1 Rh at 3.21 Å and 5 Ga (4 at 3.31 and 1 at 3.40 Å)"}, "shortest_distances_of_other_pairs_Å": {"Rh–Rh": 3.31}, "lowest_mixture_of_other_formulas": [{"formula": "ScGa", "space_group": "Cmcm", "share_of_atoms": 0.8, "formation_energy_eV_per_atom": -0.683, "structure_is_from": "the Materials Project"}, {"formula": "ScRh", "space_group": "Pm-3m", "share_of_atoms": 0.2, "formation_energy_eV_per_atom": -1.075, "structure_is_from": "the Materials Project"}], "energy_above_that_mixture_meV_per_atom": 36}, "notes_on_the_results": {"notes": ["The relaxed crystal is itself among the listed phases, one from Alexandria.", "No lower state came from starting with parallel or opposed spins."]}, "run_times": {"relaxation_and_ground_state": ["The learned potential PET-MAD, first guess at the structure, which DFT may not use (10 atoms): 10 s on 4 vCPUs (Intel Xeon).", "r²SCAN single point, 6 runs (10 atoms): from 9 s (256 k-points, light settings) to 19 s (256 k-points, spin-polarised, light settings) on 4 vCPUs (AMD EPYC), summing to 84 s.", "r²SCAN single point, 4 runs (20 atoms, 128 k-points, spin-polarised, light settings): 11 to 17 s each on 16 vCPUs (AMD EPYC), summing to 57 s.", "r²SCAN relaxation (10 atoms, 256 k-points, 5 steps): 11 s on 16 vCPUs (AMD EPYC).", "r²SCAN single point with band energies (10 atoms, 288 k-points, bands at 141 k-points): 9 s on 16 vCPUs (AMD EPYC).", "Together these used 27 vCPU-minutes."]}}